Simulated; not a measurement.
{"formula": "Fe2IrPt", "space_group": "Cmmm", "property": "magnetocrystalline anisotropy and orbital moments", "method": {"name": "r²SCAN with spin–orbit coupling, in the projected form, by second variation, summed by tetrahedra, without the spins' canting", "program": "dft", "known_error": "On 20 ferromagnetic metals in our tests, given their measured structures and orders, it had the measured easy direction for 16 and the anisotropy constant within a factor of two for 10, but another order can reverse its sign. r²SCAN has no unique form for spins that can tilt. On 60 random magnets with small cells, in the DFT code but with smearing, older PAW data and coarser k-meshes, the spin–orbit part in its multicollinear form, which we trust less, differed from the projected form's by a median of 21%, and had the other sign for 6."}, "notes": ["The anisotropy is for 0 K, and includes the dipolar energy. We haven't tested the orbital moments against measurements.", "The remaining notes are on the crystal's structure and ground state.", "r²SCAN puts the magnetic metals Cr, Fe and Co too low in energy beside many of their compounds, so one that has been made can seem unstable, most of all where that element is among its competing phases.", "r²SCAN can give a metal moments that are too large, or that the real one lacks, and can choose the wrong order."], "caution": "Some of these results are doubtful; see the notes after them.", "values": {"anisotropy_constant_MJ_per_m3": 0.42, "anisotropy_energy_meV_per_magnetic_atom": 0.072, "easy_axis": "a", "hard_axis": "b", "direction_is_clear_of_the_k_point_error": true, "orbital_moments_μB": {"spins along a": {"Fe": 0.074}, "spins along c": {"Fe": 0.074}}}, "structure": {"cell": {"a": 5.576, "b": 7.002, "c": 2.789}, "sites": [["Fe", "4e", 0.25, 0.25, 0], ["Ir", "2c", 0.5, 0, 0.5], ["Pt", "2d", 0, 0, 0.5]], "relaxed_in": "r²SCAN", "starting_structure": "a calculated one from the Alexandria database"}, "ground_state": {"method": "r²SCAN", "program": "dft", "energy_above_hull_meV_per_atom": 13, "magnetic_order": "antiferromagnetic"}, "notes_on_the_results": {"notes": ["In the calculated order, spins are opposed in all of the Fe–Fe pairs at 2.79 Å and in all at 3.50 Å. The real crystal's pattern can be another.", "Spin–orbit coupling is added to the collinear state by second variation. In r²SCAN the spin moments within atomic spheres are Fe ±3.30 μB.", "The easiest direction is a. Spins along c cost 0.072 meV per magnetic atom more, and along b, the hardest, 2.194. The barrier between the first two is K = 0.42 MJ/m³, to within about 0.13 from the k-points and how they are summed.", "In meV per magnetic atom, the energy along c less that along a is made of +0.084 from spin–orbit coupling in second variation with smearing, −0.012 from removing the smearing and +0.000 from the dipolar fields between the atoms (without a sample's shape). Half the change in each element's spin–orbit energy is Fe +0.005, Ir −0.471, Pt +0.554. That splits what two elements cause together equally between them, and would add up to the first part if second order were exact.", "Orbital moments are means over a site's atoms, projected on orthogonalised (Löwdin) atomic orbitals, in second variation, and positive where parallel to the atom's spin.", "The elements' parts nearly cancel, so second variation may be far off a self-consistent result.", "The dipolar part is summed over the spin density of the run without spin–orbit coupling. It leaves out each atom's field on itself, taking an atom to be all the points that lie nearest to it.", "In its projected form, r²SCAN sees the spin density only along the direction that is being tested, so a tilt of the spins away from that direction has no exchange field. Symmetry lets the spins cant when they lie along some of these directions. The projected form leaves out the energy of that canting, which can exceed the whole anisotropy, and reverse its sign.", "The finest k-mesh has 13,500 points. The directions' energies are summed on it by tetrahedra, which have no smearing but converge more slowly with the k-mesh. The density, the spin and orbital moments and the elements' shares have a Gaussian smearing of 0.1 eV. The PAW data and the cutoff, of 627 eV, are the defaults of the DFT code."]}, "run_times": {"this_property": ["r²SCAN single point (8 atoms, 500 k-points, spin-polarised): 2.8 min on 8 vCPUs (Intel Xeon).", "NumPy and SciPy, dipolar sum over the spin density: 6 s on 8 vCPUs (Intel Xeon).", "r²SCAN single point with force-theorem magnetic anisotropy, continued from the converged state, 2 runs (8 atoms, 500 k-points, spin-polarised): 6.5 min (4,000-point k-mesh for the non-self-consistent bands) and 10 min (13,500-point k-mesh for the non-self-consistent bands) on 8 vCPUs (Intel Xeon).", "Together these used 2.6 vCPU-hours."]}}